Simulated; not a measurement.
{"formula": "MnNbS4", "space_group": "P2/m", "property": "Bader charges", "method": {"name": "r²SCAN+rVV10, with Bader's analysis of the density", "program": "our DFT code", "known_error": "In our tests on over 100 crystals, our DFT code's and VASP's mean charges of an element differed by 0.01 e in the median, and by about 0.3 e at most, in perchlorates, where our DFT code's match a calculation with all the electrons."}, "notes": ["A Bader charge is not an oxidation state: in a salt it's usually smaller, and in an alloy it also counts how the atoms share the space.", "Our own script averages the atoms' charges, and gives any maximum of the density on a bond between two like atoms of a non-metal or metalloid to those atoms.", "Electrons between the atoms, as in an electride, count as an atom's unless the density has a maximum there.", "The remaining notes are on the crystal's structure and ground state.", "Without a U, r²SCAN+rVV10 can turn an insulating sulfide or selenide with moments into a metal, as r²SCAN did GaV₄S₈ in our tests, though most such metals had no gap in HSE06 either.", "r²SCAN+rVV10 can give a metal moments that are too large, or that the real one lacks, and can choose the wrong order."], "structure": {"cell": {"a": 5.923, "b": 3.436, "c": 6.152, "beta": 107.84}, "sites": [["Mn", "1a", 0, 0, 0], ["Nb", "1e", 0.5, 0.5, 0], ["S", "2m", 0.2433, 0, 0.756], ["S", "2n", 0.2391, 0.5, 0.2367]], "relaxed_in": "r²SCAN+rVV10", "starting_structure": "a calculated one from the Alexandria database"}, "values": {"mean_charges_e": {"Mn": 1.32, "Nb": 1.99, "S": -0.83}, "mean_basin_volumes_Å3": {"Mn": 9.4, "Nb": 11.8, "S": 24.5}}, "ground_state": {"method": "r²SCAN+rVV10", "program": "our DFT code", "energy_above_hull_meV_per_atom": 81, "magnetic_order": "ferromagnetic"}, "run_times": {"this_property": ["Our DFT code, r²SCAN+rVV10 single point with Bader charges (6 atoms, 864 k-points, spin-polarised): 30 s on 16 vCPUs (AMD EPYC)."]}}